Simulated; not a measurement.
{"formula": "NbRhGa", "space_group": "P-6m2", "property": "relaxed structure and formation energy", "method": {"name": "r²SCAN", "program": "dft", "known_error": "On alloys and other crystals with few anions or none in our tests, it missed measured formation enthalpies by 0.05 eV per atom and volumes by 1.5% on average. Its competing phases and elements may have used any of our builds. Put on one zero, their energies agreed within 0.13 meV per atom in nine of ten, but about one magnetic run in fifty ended in another state."}, "notes": ["A learned potential took the relaxation's first steps, and DFT finished it. No distortion of lower symmetry was looked for, except any that an order of spins or orbitals brings, so the crystal may be unstable against one.", "The hull is built from a list of measured and predicted phases of these elements, in the same method. Most of those were relaxed by a learned potential and then loosely by DFT, which in a few left the potential's cell as it was.", "In our tests the cohesive energies of 22 transition metals missed by 0.4 eV per atom on average, and a compound carries its elements' errors in proportion.", "The states at the Fermi level are averaged over about 0.1 eV.", "The formation energy is relative to bcc Nb, fcc Rh and α-Ga."], "structure": {"cell": {"a": 4.323, "c": 2.829}, "sites": [["Nb", "1a", 0, 0, 0], ["Rh", "1d", "1/3", "2/3", 0.5], ["Ga", "1f", "2/3", "1/3", 0.5]], "relaxed_in": "r²SCAN", "before_relaxation": {"source": "a calculated one from the Alexandria database", "space_group": "P-6m2", "cell": {"a": 4.361, "c": 2.847}, "sites": [["Nb", "1a", 0, 0, 0], ["Rh", "1d", "1/3", "2/3", 0.5], ["Ga", "1f", "2/3", "1/3", 0.5]]}}, "values": {"formation_energy_eV_per_atom": -0.577, "energy_above_hull_meV_per_atom": 54, "cohesive_energy_eV_per_atom": 5.48, "band_gap_eV": 0.0, "states_at_fermi_level_per_eV_per_atom": 0.41, "unenhanced_sommerfeld_coefficient_mJ_per_K2_per_mol_of_atoms": 0.97, "density_g_per_cm3": 9.63, "volume_Å3_per_atom": 15.26, "magnetic_order": "none", "dimensions_of_bonding": 3, "is_polar": false, "nearest_neighbours_Å": {"Rh–Ga": 2.5, "Nb–Nb": 2.83}, "neighbours": {"Nb": "2 Nb at 2.83 Å, 6 Rh at 2.87 Å and 6 Ga at 2.87 Å", "Rh": "3 Ga at 2.50 Å, 2 Rh at 2.83 Å and 6 Nb at 2.87 Å", "Ga": "3 Rh at 2.50 Å, 2 Ga at 2.83 Å and 6 Nb at 2.87 Å"}, "lowest_mixture_of_other_formulas": [{"formula": "Rh2NbGa", "space_group": "I4/mmm", "share_of_atoms": 0.533, "formation_energy_eV_per_atom": -0.687, "structure_is_from": "Alexandria"}, {"formula": "Nb3Ga2", "space_group": "P4/mbm", "share_of_atoms": 0.333, "formation_energy_eV_per_atom": -0.449, "structure_is_from": "the Materials Project"}, {"formula": "RhGa", "space_group": "Pm-3m", "share_of_atoms": 0.133, "formation_energy_eV_per_atom": -0.727, "structure_is_from": "the Materials Project"}], "energy_above_that_mixture_meV_per_atom": 37}, "notes_on_the_results": {"notes": ["The crystal lies 54 meV per atom above another structure of this formula, one from OQMD in space group P6_3/mmc. That structure has a formation energy of −0.630 eV per atom and 15.1 Å³ per atom, and is listed with 6 atoms in its primitive cell. On its own mesh of k-points, that structure's gap is zero in r²SCAN.", "No lower state came from starting with parallel or opposed spins."]}, "run_times": {"relaxation_and_ground_state": ["The learned potential PET-MAD, first guess at the structure, which DFT may not use (3 atoms): 9 s on 4 vCPUs (AMD EPYC).", "r²SCAN single point, 10 runs: from 3 s (3 atoms, 832 k-points, light settings) to 14 s (6 atoms, 416 k-points, spin-polarised, light settings) on 4 vCPUs, summing to 67 s.", "r²SCAN relaxation, 2 runs (3 atoms, 5 steps): 13 s (1,053 k-points) and 27 s (5,175 k-points) on 4 vCPUs (Intel Xeon).", "r²SCAN single point with band energies (3 atoms, 1,134 k-points, bands at 344 k-points): 9 s on 4 vCPUs (Intel Xeon).", "Together these used 8.3 vCPU-minutes."]}}